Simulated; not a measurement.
{"formula": "Cs2Sb", "space_group": "Pnma", "property": "relaxed structure and ground state", "method": {"name": "vdW-DF-cx", "program": "VASP 6.6.1", "in_general": "The crystal is relaxed with density functional theory in VASP, a plane-wave PAW code, using vdW-DF-cx, a nonlocal van der Waals functional, with spin. DFT starts from a learned potential's guess (PET-MAD or PET-OMat) where that lies near the starting structure, and from the starting structure too where the guess goes far. A few collinear magnetic orders are tried wherever a moment survives, and the relaxation keeps the starting symmetry unless such an order lowers it. All this is at 0 K, for perfectly ordered crystals, without zero-point energy, spin–orbit coupling or a Hubbard U. VASP gives the energies, forces and stresses, and our own optimiser moves the atoms and the cell, with the stress corrected for the finite cutoff."}, "values": {"volume_Å3_per_atom": 46.07, "density_g_per_cm3": 4.66, "formation_energy_eV_per_atom": -0.504, "band_gap_eV": 0.4, "least_direct_gap_eV": 0.53, "magnetic_order": "none"}, "structure": {"cell": {"a": 15.924, "b": 6.267, "c": 11.079}, "sites": [["Cs", "4c", -0.0001, 0.25, 0.174], ["Cs", "4c", 0.2038, 0.25, 0.9177], ["Cs", "4c", 0.251, 0.25, 0.2502], ["Cs", "4c", 0.4403, 0.25, 0.9221], ["Sb", "4c", 0.1664, 0.25, 0.5752], ["Sb", "4c", 0.349, 0.25, 0.6015]], "relaxed_in": "vdW-DF-cx", "starting_structure": "a measured one from the Crystallography Open Database", "before_relaxation": {"space_group": "Pnma", "cell": {"a": 15.985, "b": 6.319, "c": 10.995}, "sites": [["Cs", "4c", 0.0065, 0.25, 0.1743], ["Cs", "4c", 0.2044, 0.25, 0.9059], ["Cs", "4c", 0.2561, 0.25, 0.2398], ["Cs", "4c", 0.4393, 0.25, 0.9136], ["Sb", "4c", 0.1618, 0.25, 0.5629], ["Sb", "4c", 0.3436, 0.25, 0.5916]]}}, "measured": ["Measured at an unlisted temperature: a = 15.985 Å, b = 6.319 Å and c = 10.995 Å (Hirschle and Röhr, Zeitschrift für anorganische und allgemeine Chemie 626, 1992, 2000; COD 1526333). The relaxed volume is 0.5% smaller. In the measured cell, the relaxed fractional coordinates put every atom within 0.16 Å of its measured place."], "notes_on_the_results": {"notes": ["Relaxed Cs₂Sb: space group Pnma, 24 atoms in the primitive cell, 46.07 Å³ per atom, 4.66 g/cm³", "Neighbours: Cs1 has 3 Sb (1 at 3.89 and 2 at 4.03 Å) and 8 Cs at 4.05 to 4.62 Å. Cs2 has 7 Cs (4 at 3.71 to 3.77 and 3 at 4.31 to 4.62 Å) and 6 Sb at 3.83 to 4.20 Å. Cs3 has 5 Cs at 3.71 to 4.09 Å and 6 Sb at 3.84 to 4.19 Å. Cs4 has 4 Sb (1 at 3.60, 1 at 3.84 and 2 at 3.95 Å) and 6 Cs at 3.77 to 4.57 Å. Sb1 has 1 Sb at 2.92 Å and 9 Cs at 3.60 to 4.14 Å [2 more Cs at 4.96 Å]. Sb2 has 1 Sb at 2.92 Å and 10 Cs at 3.83 to 4.20 Å.", "DFT ends in this structure both from the starting structure and from a learned potential's guess.", "Formation energy: −0.504 eV per atom, from bcc Cs (space group Im-3m) and rhombohedral Sb (space group R-3m).", "Magnetism: no moments survive from a start with parallel spins.", "Band gap (vdW-DF-cx): 0.40 eV, indirect, from a point near k = (0.35, 0.31, 0.02) to Γ. The least direct gap is 0.53 eV, at Γ. Here k is in the reciprocal axes of the conventional cell."]}, "run_times": {"this_calculation": ["VASP, vdW-DF-cx single point, 2 runs (24 atoms, 6 k-points, spin-polarised, light settings): 3.2 to 4.7 min each on 32 vCPUs (AMD EPYC).", "The learned potential PET-OMat, finite-difference Hessian to precondition DFT's relaxation, 3 runs (24 atoms): 8 to 13 s each on 4 vCPUs (AMD EPYC), summing to 32 s.", "VASP, vdW-DF-cx relaxation, 3 runs (24 atoms): from 14 min (6 k-points, 5 steps) to 31 min (8 k-points, 10 steps) on 32 vCPUs, summing to 60 min.", "VASP, vdW-DF-cx single point with band energies (24 atoms, 24 k-points, bands at 86 k-points): 29 min on 32 vCPUs (AMD EPYC).", "Together these used 52 vCPU-hours."]}}